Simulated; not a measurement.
{"formula": "CsCl2", "space_group": "I4/mmm", "property": "effective masses", "method": {"name": "r²SCAN+rVV10 without spin–orbit coupling or phonons, as the bare bands' conductivity masses, averaged over each edge's carriers at 300 K", "program": "The DFT code and BoltzTraP2 26.3.1"}, "notes": ["A carrier's mass is the harmonic mean over directions.", "The distance to the next band is the least at one k-point, among the states within 0.1 eV of the edge.", "Coordinates of k are in the reciprocal axes of the conventional cell.", "The remaining notes are on the crystal's structure and ground state.", "The gap of a halide in r²SCAN+rVV10 is typically 25 to 35% too narrow, by our tests."], "caution": "Some of these results are doubtful; see the notes after them.", "values": {"electron_mass_mₑ": 3.1, "electron_masses_by_direction_mₑ": {"in the ab plane": 17, "along c": 1.2}, "electron_density_of_states_mass_mₑ": 4.8, "effective_density_of_conduction_states_at_300_K_per_cm3": 2.7e+20, "conduction_bottom_at": "zone-boundary point k = (0, 0, 1)", "distance_to_the_next_conduction_band_eV": 2.45, "hole_mass_mₑ": 1.4, "hole_masses_by_direction_mₑ": {"in the ab plane": 11, "along c": 0.51}, "hole_density_of_states_mass_mₑ": 5.5, "effective_density_of_valence_states_at_300_K_per_cm3": 3.2e+20, "valence_top_at": "near k = (0.16, 0, 1)", "distance_to_the_next_valence_band_eV": 0.12}, "structure": {"cell": {"a": 4.676, "c": 20.339}, "sites": [["Cs", "4e", 0, 0, 0.1449], ["Cl", "4e", 0, 0, 0.3125], ["Cl", "4e", 0, 0, 0.4461]], "relaxed_in": "r²SCAN+rVV10", "starting_structure": "a calculated one, made by putting other elements into a structure from the Materials Project or the Crystallography Open Database and relaxing it with the learned potential PET-OMat"}, "ground_state": {"method": "r²SCAN+rVV10", "program": "dft", "energy_above_hull_meV_per_atom": 28, "magnetic_order": "none"}, "notes_on_the_results": {"notes": ["The valence band comes within 0.02 eV of its top at the zone-boundary point k = (0, 0, 1) too."], "on_the_method": {"known_error": "We have no test on bands as narrow as its electrons', whose masses depend strongly on the functional, and whose real carriers often hop as small polarons, while in our tests the holes' masses of nine semiconductors were 13% off HSE06's."}}, "run_times": {"this_property": ["r²SCAN+rVV10 single point with band energies, 2 runs (6 atoms, 75 k-points): 5 s (bands at 1 k-point) and 7 s (bands at 30 k-points) on 4 vCPUs (Intel Xeon).", "r²SCAN+rVV10 single point with band energies, 5 runs (6 atoms, 75 k-points): from 6 s (bands at 172 k-points) to 14 s (bands at 320 k-points) on 16 vCPUs, summing to 42 s.", "BoltzTraP2, band interpolation and Boltzmann transport (6 atoms, 6 bands, 623 irreducible k-points): 14 s on 4 vCPUs (AMD EPYC).", "Together these used 13 vCPU-minutes."]}}